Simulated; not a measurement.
{"formula": "K3CePr2Se6", "space_group": "C2/m", "property": "relaxed structure and formation energy", "method": {"name": "r²SCAN+rVV10", "program": "our DFT code", "known_error": "On compounds with a large volume per atom in our tests, it missed measured formation enthalpies by 0.06 eV per atom and volumes by 1.7% on average. Its competing phases and elements may have used any of our builds. Put on one zero, their energies agreed within 0.13 meV per atom in nine of ten, but about one magnetic run in fifty ended in another state."}, "notes": ["A learned potential took the relaxation's first steps, and DFT finished it. No distortion of lower symmetry was looked for, except any that an order of spins or orbitals brings, so the crystal may be unstable against one.", "The hull is built from a list of measured and predicted phases of these elements, in the same method. Most of those were relaxed by a learned potential and then loosely by DFT, which in a few left the potential's cell as it was.", "A label such as K1 counts that element's sites, in the structure's order.", "The formation energy is relative to bcc K, fcc Ce, double hcp Pr and trigonal Se.", "Our list of phases has no other structure of this formula, so none was compared.", "Pr is calculated as trivalent, with its 4f electrons held in the core, so their moment and levels are left out. Its PAW file is pslibrary's, regenerated with an added f projector that was set by agreement with VASP.", "Holding 4f in the core leaves false steps in formation energy from one lanthanide to the next. The energy above the hull mostly cancels these steps. r²SCAN leaves the 4f electron of trivalent Ce at the Fermi level, which can make an insulator a metal. A partly filled 4f shell has several states in r²SCAN, and a calculation can end in one that is up to 0.1 eV per atom above the lowest. A frozen 4f shell overstates the lanthanides' contraction. In our r²SCAN tests against measured cells, insulators' volumes were typically 2% too large with Pr or Nd and 1 to 2% too small with Dy to Tm, against 0.5% too large with Y, La or Lu.", "r²SCAN+rVV10 can choose the wrong magnetic order, or give one to a crystal that really has none.", "The moment on Ce is the spin alone, without the orbital moment, which opposes the spin and is usually larger."], "caution": "Some of these results are doubtful; see the notes after them.", "values": {"formation_energy_eV_per_atom": -2.028, "energy_above_hull_meV_per_atom": 0, "band_gap_eV": 0.85, "gap_is_direct": true, "least_direct_gap_eV": 0.85, "density_g_per_cm3": 4.52, "volume_Å3_per_atom": 31.03, "magnetic_order_without_the_4f_moments_of_Pr": "ferromagnetic", "kind_of_order_is_decided_in_this_method": false, "net_moment_without_the_4f_moments_of_Pr_μB_per_formula_unit": 1.0, "dimensions_of_bonding": 3, "is_polar": false, "nearest_neighbours_Å": {"Ce–Se": 2.99, "Pr–Se": 3.0, "K–Se": 3.31}, "neighbours": {"K1": "6 Se at 3.31 Å [KSe₆ octahedron, angles 82 to 98°]", "K2": "6 Se at 3.31 Å [KSe₆ octahedron, angles 82 to 98°]", "Ce": "6 Se at 2.99 Å [CeSe₆ octahedron, angles 87 to 93°]", "Pr": "6 Se at 3.00 Å [PrSe₆ octahedron, angles 87 to 93°]", "Se1": "1 Ce at 2.99 Å, 2 Pr at 3.00 Å and 3 K at 3.31 Å", "Se2": "1 Ce at 2.99 Å, 2 Pr at 3.00 Å and 3 K at 3.31 Å"}, "lowest_mixture_of_other_formulas": [{"formula": "KPrSe2", "space_group": "R-3m", "share_of_atoms": 0.667, "formation_energy_eV_per_atom": -2.027, "structure_is_by_analogy": true}, {"formula": "KCeSe2", "space_group": "R-3m", "share_of_atoms": 0.333, "formation_energy_eV_per_atom": -2.028, "structure_is_by_analogy": true}], "energy_above_that_mixture_meV_per_atom": -1}, "structure": {"cell": {"a": 7.54, "b": 13.061, "c": 7.968, "beta": 108.39}, "sites": [["K", "2a", 0, 0, 0], ["K", "4g", 0, 0.3332, 0], ["Ce", "2d", 0, 0.5, 0.5], ["Pr", "4h", 0, 0.1666, 0.5], ["Se", "4i", 0.239, 0, 0.7153], ["Se", "8j", 0.2382, 0.3336, 0.7153]], "relaxed_in": "r²SCAN+rVV10", "before_relaxation": {"source": "a calculated one from the Alexandria database", "space_group": "C2/m", "cell": {"a": 7.594, "b": 13.153, "c": 8.102, "beta": 108.2}, "sites": [["K", "2a", 0, 0, 0], ["K", "4g", 0, 0.3328, 0], ["Ce", "2d", 0, 0.5, 0.5], ["Pr", "4h", 0, 0.1666, 0.5], ["Se", "4i", 0.2387, 0, 0.7114], ["Se", "8j", 0.2363, 0.3341, 0.7113]]}}, "notes_on_the_results": {"notes": ["Through its 6 Se, Ce shares edges with 6 Pr. Through its 6 Se, Pr shares edges with 3 Ce and 3 Pr. That count leaves out K.", "The magnetic order is undecided, since the lowest states are too close to rank with confidence. The spins lie 7.5 Å or more apart and hardly couple, so they would be paramagnetic at all but the lowest temperatures.", "The band gap is direct, at the zone-boundary point k = (0, 1, 0). Both edges of the gap belong to the majority spin. The valence bands are as high at Γ, to within 0.01 eV. Here k is in the reciprocal axes of the conventional cell.", "Beside the open 4f shell of trivalent Ce, the gap in r²SCAN+rVV10 usually opens at the 4f levels, and one of this size was typically a third of HSE06's in our tests."]}, "run_times": {"relaxation_and_ground_state": ["The learned potential PET-OMat, first guess at the structure, which DFT may not use (12 atoms): 7 s on 4 vCPUs (Intel Xeon).", "Our DFT code, r²SCAN+rVV10 single point, 2 runs (12 atoms, spin-polarised): 60 s (36 k-points, light settings) and 77 s (3×3×3 k-mesh) on 4 vCPUs (Intel Xeon).", "Our DFT code, r²SCAN+rVV10 single point, 8 runs (spin-polarised): from 23 s (12 atoms, 40 k-points, light settings) to 2.1 min (24 atoms, 54 k-points) on 16 vCPUs (Intel Xeon), summing to 6.9 min.", "Our DFT code, r²SCAN+rVV10 relaxation (12 atoms, 60 k-points, spin-polarised, 6 steps): 1.9 min on 16 vCPUs (Intel Xeon).", "Our DFT code, r²SCAN+rVV10 single point (12 atoms, 36 k-points, light settings): 15 s on 4 vCPUs (Intel Xeon).", "Our DFT code, r²SCAN+rVV10 single point, 2 runs (24 atoms, spin-polarised, light settings): 21 s (18 k-points) and 33 s (20 k-points) on 16 vCPUs (Intel Xeon).", "Our DFT code, r²SCAN+rVV10 single point with band energies, 2 runs (12 atoms, 108 k-points, spin-polarised): 53 s (bands at 25 k-points) and 93 s (bands at 95 k-points) on 16 vCPUs (Intel Xeon).", "Together these used 3.4 vCPU-hours."]}}